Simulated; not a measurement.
{"formula": "RuO(PO4)", "space_group": "C2/c", "property": "lattice thermal conductivity", "of": {"temperature_K": 300}, "method": {"name": "the phonons' Boltzmann equation with three-phonon, four-phonon and isotope scattering but none by spins, and wave-like tunnelling between branches, on forces from r²SCAN", "program": "The DFT code, phono3py 4.13 and FourPhonon 1.3, with our own scripts for the force constants", "known_error": "In our test of r²SCAN near 300 K on 44 crystals that are bonded in three dimensions, it lay typically 13% above single crystals' measured values and 50% above polycrystals', and one in ten was off by a factor of 2. None of those was a metal or a magnet, or held hydrogen."}, "notes": ["The conductivity is a mean over directions, for the perfect lattice as it is at 0 K, whether or not that survives to this temperature.", "The force constants were fitted to the forces in 50 randomly displaced supercells, with Born charges found by perturbation theory with PBEsol+U, on the crystal as relaxed in that, with a U of 3.5 eV on Ru.", "The forces are those of the antiferromagnetic state that was calculated, at 0 K. Heat that the spins carry is left out, and so is their scattering of phonons. That scattering would lower the lattice's part, above all where the spins are disordered. In our test at 300 K, MnF₂, MnO and MnTe, and NiO and Fe₂O₃ with a U, came out at 0.7 to 1.4 times their measured conductivities, but Cr₂O₃ at 3.4 times.", "The strongest bonds set the cubic forces' share, which says little of a loosely held atom.", "The carriers' medians are weighted by the heat that each mode carries, and that of the free path needn't be the product of the other two. These medians follow whichever modes still carry the heat, so more scattering can raise them.", "The carriers' speed along a direction is only its part that way, and the figures that name no direction are of the mean.", "Branches are counted from the lowest at each wavevector.", "The phonons' mesh has 686 wavevectors, and a listed mode's share of the heat is that of all its equivalent wavevectors together. The modes nearest Γ also stand for the longer waves that the mesh misses, so their shares, and those of the lowest frequencies, depend on the mesh. The four-phonon rates are sampled at random, so the lifetime and share of a mode that is scattered mostly that way can be far off.", "Tunnelling between branches is in the conductivity, and is left out of the shares of the heat and of the medians.", "The crystal is taken as perfectly ordered, and any mixing of its elements on one kind of site, as in a solid solution, would usually lower the conductivity, and greatly if their masses differ widely.", "An element's sites are numbered in the order in which the structure lists them.", "The heat capacity and the diffusivity too are the vibrations' alone.", "Wavevectors q are in the reciprocal axes of the conventional cell.", "The remaining notes are on the crystal's structure and ground state.", "r²SCAN can choose the wrong magnetic order, or give one to a crystal that really has none."], "caution": "The crystal's structure or ground state is in some doubt; see the notes after the results.", "values": {"conductivity_W_per_m_K": 10, "conductivity_by_axis_W_per_m_K": {"a": 14, "b": 4.3, "c": 14}, "principal_conductivities_W_per_m_K": [4.3, 13, 14], "isotopically_pure_conductivity_W_per_m_K": 10, "conductivity_in_100_nm_grains_W_per_m_K": 6.9, "conductivity_by_axis_within_one_100_nm_grain_W_per_m_K": {"a": 8.2, "b": 3.2, "c": 10}, "frequency_below_which_heat_is_carried_in_100_nm_grains_cm-1": {"50%": 105, "90%": 375}, "percent_of_heat_by_the_lowest_three_branches_in_100_nm_grains": 59, "lattice_thermal_diffusivity_mm2_per_s": 4.5, "isochoric_heat_capacity_MJ_per_m3_K": 2.33, "heat_carriers": {"median_free_path_nm": 37, "median_speed_km_per_s": 3.7, "median_lifetime_ps": 8.3, "percent_of_heat_capacity_that_carries_half_the_heat": 0.9}, "heat_carriers_along_the_best_direction": {"median_speed_km_per_s": 3.5, "median_lifetime_ps": 7.3, "percent_of_heat_capacity_that_carries_half_the_heat": 0.71}, "heat_carriers_along_the_worst_direction": {"median_speed_km_per_s": 2.0, "median_lifetime_ps": 4.7, "percent_of_heat_capacity_that_carries_half_the_heat": 1.1}, "frequency_below_which_heat_is_carried_cm-1": {"50%": 74, "90%": 319}, "percent_of_heat_by_frequency_cm-1": {"0 to 50": 28, "50 to 100": 36, "100 to 150": 15, "150 to 200": 6, "200 to 250": 3, "250 to 300": 1, "300 to 350": 3, "350 to 400": 2, "400 to 450": 1, "over 450": 5}, "percent_of_heat_by_branch": {"1": 19, "2": 33, "3": 20, "4": 5, "5": 3, "6": 2, "7 to 42": 18}, "modes_that_carry_the_most_heat": [{"branch": 2, "at": "q = (0, 0, 1/7)", "equivalent_wavevectors": 2, "frequency_cm-1": 40, "speed_km_per_s": 7.3, "lifetime_ps": 60, "percent_of_heat": 4.5}, {"branch": 2, "at": "q = (1/7, 0, −1/7)", "equivalent_wavevectors": 2, "frequency_cm-1": 42, "speed_km_per_s": 7.2, "lifetime_ps": 56, "percent_of_heat": 4.2}, {"branch": 2, "at": "q = (0, 1/7, 1/7)", "equivalent_wavevectors": 4, "frequency_cm-1": 46, "speed_km_per_s": 6.7, "lifetime_ps": 22, "percent_of_heat": 2.4}, {"branch": 3, "at": "q = (1/7, 0, −1/7)", "equivalent_wavevectors": 2, "frequency_cm-1": 62, "speed_km_per_s": 8.4, "lifetime_ps": 20, "percent_of_heat": 2.0}, {"branch": 2, "at": "q = (1/7, 1/7, 0)", "equivalent_wavevectors": 4, "frequency_cm-1": 36, "speed_km_per_s": 3.6, "lifetime_ps": 62, "percent_of_heat": 1.9}, {"branch": 3, "at": "q = (0, 1/7, 1/7)", "equivalent_wavevectors": 4, "frequency_cm-1": 68, "speed_km_per_s": 7.6, "lifetime_ps": 14, "percent_of_heat": 1.9}, {"branch": 3, "at": "q = (1/7, 0, 0)", "equivalent_wavevectors": 2, "frequency_cm-1": 70, "speed_km_per_s": 8.6, "lifetime_ps": 18, "percent_of_heat": 1.9}, {"branch": 1, "at": "q = (1/7, 0, 0)", "equivalent_wavevectors": 2, "frequency_cm-1": 25, "speed_km_per_s": 3.3, "lifetime_ps": 120, "percent_of_heat": 1.9}], "heat_capacity_weighted_anharmonic_linewidth_percent_of_frequency": 1.6, "cubic_forces_at_classical_thermal_displacements_percent_of_harmonic": 14, "four_phonon_percent_of_heat_carrying_phonons_scattering": 16, "tunnelling_percent_of_conductivity": 4}, "structure": {"cell": {"a": 7.287, "b": 7.187, "c": 7.175, "beta": 119.74}, "sites": [["Ru", "4a", 0, 0, 0], ["P", "4e", 0, 0.3809, 0.25], ["O", "4e", 0, 0.9371, 0.25], ["O", "8f", -0.0084, 0.2623, 0.0668], ["O", "8f", 0.1903, 0.5114, 0.3423]], "relaxed_in": "r²SCAN", "starting_structure": "a calculated one from the Alexandria database"}, "ground_state": {"method": "r²SCAN", "program": "dft", "energy_above_hull_meV_per_atom": 7, "magnetic_order": "antiferromagnetic"}, "notes_on_the_results": {"notes": ["The direction of the lowest principal value lies along b.", "The conductivity would be 22% higher without four-phonon scattering, and 4% lower in the relaxation-time approximation.", "Our own correction for the longest sound waves, which phono3py's mesh samples poorly, gives 14% of the conductivity.", "The grains' walls are taken to scatter every phonon. The conductivity in grains includes 0.44 W/(m K) of tunnelling, which was calculated again with the walls' scattering added to the modes' widths. The values by axis within one grain include tunnelling.", "Tunnelling isn't calculated again for the mean values without four-phonon scattering and with one isotope of each element, but is held at 0.44 W/(m K).", "By the fitted force constants, the lowest optical mode at Γ is 90 cm⁻¹, with 89% of its kinetic energy on O (56% on O2 and 29% on O3) and 11% on P; and the lowest mode of the waves that double the cell, at q = (1/2, 1/2, 0), is 68 cm⁻¹, with 55% of its kinetic energy on Ru and 38% on O (16% on O2 and 15% on O3). A mode can be low because its atoms are heavy, so these shares needn't show which atom is held most loosely.", "A separate calculation of its harmonic spectrum, by frozen waves, found no imaginary mode at its own wavevectors.", "The remaining notes are on the crystal's structure and ground state.", "The crystal lies 7 meV per atom above another structure of this formula, one from our own calculations in space group C2/c too but with its atoms arranged differently.", "Without a U, the gap in r²SCAN of a compound with moments on an open d shell can be several times too narrow.", "The ground state leaves out spin–orbit coupling, which is strong on Ru, and can change or remove the moments, and with them the order and any gap."]}, "run_times": {"this_property": ["Drawing of randomly displaced supercells: 4 s on 4 vCPUs (AMD EPYC).", "r²SCAN single point, 54 runs (spin-polarised): from 22 s (84 atoms, 2×2×2 k-mesh) to 2.7 min (140 atoms, 18 k-points) on 16 vCPUs (AMD EPYC), summing to 48 min.", "PBEsol+U single point (28 atoms, 32 k-points, spin-polarised): 17 s on 4 vCPUs (AMD EPYC).", "PBEsol+U single point, 2 runs (28 atoms, spin-polarised): 11 s (120 k-points) and 17 s (128 k-points) on 16 vCPUs (AMD EPYC).", "PBEsol+U relaxation (28 atoms, 60 k-points, spin-polarised, 6 steps): 13 s on 16 vCPUs (AMD EPYC).", "PBEsol+U single point with band energies, 2 runs (28 atoms, 120 k-points, spin-polarised): 15 s (bands at 22 k-points) and 28 s (bands at 148 k-points) on 16 vCPUs (AMD EPYC).", "PBEsol+U DFPT permittivity and Born charges with their ground state (28 atoms, 120 k-points, 7×7×7 k-mesh for the density and further k-points of its own for the field's response, spin-polarised): 3.2 min on 32 vCPUs (AMD EPYC).", "phono3py and FourPhonon, phonon Boltzmann transport with three-phonon scattering and randomly sampled four-phonon processes, after a fit of force constants to given forces (14 atoms, 686 three-phonon q-points): 7.2 min on 16 vCPUs (AMD EPYC).", "Together these used 17 vCPU-hours."]}}